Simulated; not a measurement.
{"formula": "Hf3Ti2Al3", "space_group": "P6_3/mcm", "property": "magnetic moments under pressure", "method": {"name": "r²SCAN, from cells of slightly less and more volume with the shape and atoms relaxed, at 0 K", "program": "dft", "known_error": "In our tests of r²SCAN on three strongly magnetic metals, the net moment's fall with pressure was within 12% of the measured one in two of them, but three times too small in YFe₂, and in 29 crystals whose d ln m/d ln V was 1 or more, another meta-GGA found no magnetic order in half, and typically differed by a factor of two in the rest."}, "notes": ["The values leave out spin–orbit coupling.", "The remaining notes are on the crystal's structure and ground state.", "r²SCAN can give a metal moments that are too large, or that the real one lacks, and can choose the wrong order."], "structure": {"cell": {"a": 7.987, "c": 5.41}, "sites": [["Hf", "6g", 0.2368, 0, 0.25], ["Ti", "4d", "1/3", "2/3", 0], ["Al", "6g", 0.5956, 0, 0.25]], "relaxed_in": "r²SCAN", "starting_structure": "a calculated one, made by putting other elements into a structure from the Materials Project or the Crystallography Open Database and relaxing it with the learned potential PET-OMat"}, "values": {"log_moment_slope_with_log_volume": 0.73, "hydrostatic_bulk_modulus_GPa": 119}, "ground_state": {"method": "r²SCAN", "program": "dft", "energy_above_hull_meV_per_atom": 14, "magnetic_order": "antiferromagnetic"}, "notes_on_the_results": {"notes": ["With 2% less and more volume (steps of 0.02 in ln V), and the shape and atoms relaxed, in the same magnetic order, the pressure changes by +2.47 and −2.30 GPa, which is a bulk modulus of 119 GPa. Each 1% of volume changes a by 0.30% and c by 0.39%.", "The integral of the spin density's size, which is 0.21 μB per atom, changes by −1.34% when squeezed and by +1.59% when stretched, so d ln m/d ln V is 0.73."]}, "run_times": {"this_property": ["r²SCAN relaxation in a fixed cell, 7 runs (16 atoms, 441 k-points, spin-polarised): from 42 s to 1.7 min (both of those: 1 step) on 16 vCPUs (Intel Xeon), summing to 8.1 min."]}}